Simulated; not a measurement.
{"formula": "Ni4PtGa", "space_group": "Imma", "property": "magnetocrystalline anisotropy and orbital moments", "method": {"name": "r²SCAN with spin–orbit coupling, in the projected form, by second variation, summed by tetrahedra, without the spins' canting", "program": "dft", "known_error": "On 20 ferromagnetic metals in our tests, given their measured structures and orders, it had the measured easy direction for 16 and the anisotropy constant within a factor of two for 10, but another order can reverse its sign. r²SCAN has no unique form for spins that can tilt. On 60 random magnets with small cells, in the DFT code but with smearing, older PAW data and coarser k-meshes, the spin–orbit part in its multicollinear form, which we trust less, differed from the projected form's by a median of 21%, and had the other sign for 6."}, "notes": ["The anisotropy field is 2K/M, the magnetic hardness is √(K/μ₀M²), and the bound on the energy product is for a coercivity as large as that field.", "The anisotropy is for 0 K, and includes the dipolar energy. We haven't tested the orbital moments against measurements.", "An element's sites are numbered as they come in the structure.", "The remaining notes are on the crystal's structure and ground state.", "r²SCAN can give a metal moments that are too large, or that the real one lacks, and can choose the wrong order."], "caution": "Some of these results are doubtful; see the notes after them.", "values": {"anisotropy_constant_MJ_per_m3": 0.34, "anisotropy_energy_meV_per_magnetic_atom": 0.077, "easy_axis": "b", "hard_axis": "a", "direction_is_clear_of_the_k_point_error": true, "anisotropy_field_T": 2.3, "magnetic_hardness_parameter": 1.77, "bound_on_the_energy_product_kJ_per_m3": 28, "spin_magnetisation_T": 0.37, "orbital_moments_μB": {"spins along b": {"Ni1": 0.024, "Ni2": 0.026, "Pt": 0.097}, "spins along c": {"Ni1": 0.014, "Ni2": 0.039, "Pt": 0.082}}}, "structure": {"cell": {"a": 4.184, "b": 15.613, "c": 4.388}, "sites": [["Ni", "8h", 0, 0.0837, 0.446], ["Ni", "8h", 0, 0.1618, 0.9318], ["Pt", "4e", 0, 0.25, 0.4451], ["Ga", "4a", 0, 0, 0]], "relaxed_in": "r²SCAN", "starting_structure": "a calculated one from the Alexandria database"}, "ground_state": {"method": "r²SCAN", "program": "dft", "energy_above_hull_meV_per_atom": 115, "magnetic_order": "ferromagnetic"}, "notes_on_the_results": {"notes": ["Spin–orbit coupling is added to the collinear state by second variation. In r²SCAN the spin moments within atomic spheres are Ni1 0.35, Ni2 0.75, Pt 0.33 μB. The magnetic atoms are taken to be those of Ni2.", "The easiest direction is b. Spins along c cost 0.077 meV per magnetic atom more, and along a, the hardest, 0.810. The barrier between the first two is K = 0.344 MJ/m³, to within about 0.154 from the k-points and how they are summed.", "In meV per magnetic atom, the energy along c less that along b is made of +0.148 from spin–orbit coupling in second variation with smearing, −0.069 from removing the smearing and −0.003 from the dipolar fields between the atoms (without a sample's shape). Half the change in each element's spin–orbit energy is Ni −0.224, Pt +0.355, Ga −0.007. That splits what two elements cause together equally between them, and would add up to the first part if second order were exact.", "Orbital moments are means over a site's atoms, projected on orthogonalised (Löwdin) atomic orbitals, in second variation, and positive where parallel to the atom's spin.", "The elements' parts nearly cancel, so second variation may be far off a self-consistent result.", "The dipolar part is summed over the spin density of the run without spin–orbit coupling. It leaves out each atom's field on itself, taking an atom to be all the points that lie nearest to it.", "In its projected form, r²SCAN sees the spin density only along the direction that is being tested, so a tilt of the spins away from that direction has no exchange field. Symmetry lets the spins cant when they lie along some of these directions. The projected form leaves out the energy of that canting, which can exceed the whole anisotropy, and reverse its sign.", "The finest k-mesh has 11,664 points. The directions' energies are summed on it by tetrahedra, which have no smearing but converge more slowly with the k-mesh. The density, the spin and orbital moments and the elements' shares have a Gaussian smearing of 0.1 eV. The PAW data and the cutoff, of 627 eV, are the defaults of the DFT code."]}, "run_times": {"this_property": ["r²SCAN single point (12 atoms, 432 k-points, spin-polarised): 74 s on 8 vCPUs (Intel Xeon).", "NumPy and SciPy, dipolar sum over the spin density: 8 s on 8 vCPUs (Intel Xeon).", "r²SCAN single point with force-theorem magnetic anisotropy, continued from the converged state, 2 runs (12 atoms, 432 k-points, spin-polarised): 10 min (3,456-point k-mesh for the non-self-consistent bands) and 29 min (11,664-point k-mesh for the non-self-consistent bands) on 8 vCPUs (Intel Xeon).", "Together these used 5.4 vCPU-hours."]}}